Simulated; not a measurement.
{"formula": "LiSi2O2(AsO4)", "space_group": "C2/c", "property": "electric field gradients and quadrupole couplings", "method": {"name": "r²SCAN", "program": "dft", "known_error": "In our tests on 74 crystals, 83 quadrupole couplings of various elements lay typically 10% from the measured ones, and within 25% four times in five, though small ones can be far off."}, "notes": ["The gradients are for atoms at rest. Vzz is the tensor's principal value of largest size. A coupling is the size of eQVzz/h, for the isotope's tabulated quadrupole moment Q (Stone, IAEA, INDC(NDS)-0833, 2021). A site's number counts its element's sites in the structure's order.", "The remaining notes are on the crystal's structure and ground state.", "The gap in r²SCAN is typically 20 to 30% too narrow, by our tests."], "values": {"sites": {"Li": {"Vzz_1e21_V_per_m2": -0.043, "asymmetry": 0.02, "isotope": "7Li", "quadrupole_coupling_size_MHz": 0.042, "highest_NQR_line_MHz": 0.021}, "Si": {"Vzz_1e21_V_per_m2": -2.51, "asymmetry": 0.38}, "As": {"Vzz_1e21_V_per_m2": -22.3, "asymmetry": 0.13, "Vzz_axis": "along b", "isotope": "75As", "quadrupole_coupling_size_MHz": 168, "highest_NQR_line_MHz": 84.2}, "O1": {"Vzz_1e21_V_per_m2": 9.93, "asymmetry": 0.54, "isotope": "17O", "quadrupole_coupling_size_MHz": 6.15, "highest_NQR_line_MHz": 1.75}, "O2": {"Vzz_1e21_V_per_m2": 6.37, "asymmetry": 0.56, "isotope": "17O", "quadrupole_coupling_size_MHz": 3.94, "highest_NQR_line_MHz": 1.12}, "O3": {"Vzz_1e21_V_per_m2": 9.35, "asymmetry": 0.25, "isotope": "17O", "quadrupole_coupling_size_MHz": 5.79, "highest_NQR_line_MHz": 1.71}}}, "structure": {"cell": {"a": 9.836, "b": 8.809, "c": 5.257, "beta": 107.16}, "sites": [["Li", "4e", 0, 0.1116, 0.25], ["Si", "8f", 0.2171, 0.404, 0.2373], ["As", "4e", 0, 0.7408, 0.25], ["O", "8f", 0.1077, 0.1142, 0.6562], ["O", "8f", 0.1324, 0.2486, 0.1394], ["O", "8f", 0.1763, 0.4744, 0.4916]], "relaxed_in": "r²SCAN", "starting_structure": "a calculated one from the Alexandria database"}, "ground_state": {"method": "r²SCAN", "program": "dft", "energy_above_hull_meV_per_atom": 54, "magnetic_order": "none"}, "notes_on_the_results": {"notes": ["By Löwdin's projections, As's p orbital along the axis of Vzz holds 0.83 electrons, and the two across it 0.57 each on average. These counts move charge from anions to cations, so they compare only between sites with like neighbours, and to about 0.03 electron. In our tests such counts followed large changes of a gradient, but not always those of about 10%."]}, "run_times": {"this_property": ["r²SCAN single point with electric field gradients (20 atoms, 175 k-points): 4 s on 16 vCPUs (AMD EPYC).", "r²SCAN single point (20 atoms, 175 k-points): 9 s on 16 vCPUs (Intel Xeon).", "Together these used 3.5 vCPU-minutes."]}}